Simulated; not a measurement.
{"formula": "YTaO4", "space_group": "C2/c", "property": "quasiparticle band gap", "method": {"name": "G₀W₀ from r²SCAN, without phonons or spin–orbit coupling, but for the values that name the coupling", "program": "dft", "known_error": "In our tests on 47 oxides of early transition metals, G₀W₀ from r²SCAN was nearly always too wide: by 0.3 eV on average against ten band gaps, and by 1.2 against 37 edges of absorption. With Ti, V or Cr that is probably partly because our basis is incomplete."}, "notes": ["For the gap with spin–orbit coupling, each band edge is moved as the coupling moves it in r²SCAN.", "Excitons absorb light below this gap: by some tens of meV in a covalent semiconductor, by up to several tenths of an eV in an oxide, and by 1 to 4 eV where molecular ions or separate groups, such as NO₂⁻ or VO₄³⁻, hold them.", "The DFT code gives the quasiparticle levels, and our own scripts extrapolate them in plane waves and k-points and interpolate them onto a denser mesh of k-points.", "Coordinates of k are in the reciprocal axes of the conventional cell."], "caution": "Some of these results are doubtful; see the notes after them.", "structure": {"cell": {"a": 6.99, "b": 10.966, "c": 5.06, "beta": 130.65}, "sites": [["Y", "4e", 0, 0.1314, 0.25], ["Ta", "4e", 0, 0.6018, 0.25], ["O", "8f", 0.1575, 0.2903, 0.6607], ["O", "8f", 0.2426, 0.4686, 0.2118]], "relaxed_in": "r²SCAN", "starting_structure": "a calculated one from the Materials Project"}, "values": {"band_gap_eV": 6.36, "gap_type": "indirect", "valence_top_at": "Γ", "conduction_bottom_at": "zone-boundary point k = (0, 1, 0)", "least_direct_gap_eV": 6.52, "least_direct_gap_at": "zone-boundary point k = (0, 1, 0)", "numerical_error_eV": 0.08, "quasiparticle_weight_at_valence_top": 0.78, "quasiparticle_weight_at_conduction_bottom": 0.82, "gap_between_the_same_states_in_r²SCAN_eV": 4.66, "gap_between_the_same_states_with_bare_exchange_eV": 15.0, "band_gap_with_spin_orbit_eV": 6.35, "least_direct_gap_with_spin_orbit_eV": 6.5}, "measured": ["Measured: band gap 5.0 eV (transmittance).", "Measured: optical gap 5.0 eV (single crystal, absorption edge from Tauc plots of polarized transmittance)."], "ground_state": {"method": "r²SCAN", "program": "dft", "energy_above_hull_meV_per_atom": 0, "band_gap_eV": 4.65, "band_gap_with_spin_orbit_eV": 4.64, "magnetic_order": "none"}, "notes_on_the_results": {"notes": ["In r²SCAN the conduction-band bottom is at a point near k = (0.09, 0.02, 0.36), where G₀W₀'s band is too near its own bottom to tell which is lower.", "On 32 k-points, with the screening and the empty bands cut off at 100 eV, G₀W₀'s gap is an unconverged 5.99 eV. Extrapolating the mesh, from 16 and 32 points, changes that by 0.00 eV. Extrapolating the basis, by runs with harder PAW files and cutoffs of up to 260 eV on a coarser mesh, and by a remainder that is fitted to higher cutoffs in small cells, changes it by +0.36 eV. The numerical error is about ±0.08 eV, mostly from the basis.", "Spin–orbit coupling changes r²SCAN's gap by under 0.02 eV."]}, "run_times": {"this_property": ["G₀W₀@r²SCAN quasiparticle energies with their ground state, 5 runs (12 atoms): from 11 s (6 k-points, 382 bands, 100 eV screening cutoff) to 43 s (32 k-points, 382 bands, 100 eV screening cutoff) on 4 vCPUs (AMD EPYC), summing to 2.3 min.", "G₀W₀@r²SCAN quasiparticle energies with their ground state (12 atoms, 6 k-points, 1,463 bands, 260 eV screening cutoff): 25 s on 16 vCPUs (AMD EPYC).", "r²SCAN single point with band energies, 2 runs (12 atoms, 75 k-points): 6 s (bands at 2 k-points) and 10 s (bands at 14 k-points) on 4 vCPUs (AMD EPYC).", "r²SCAN+SOC single point with band energies (12 atoms, 75 k-points, with a search for the band edges over many further k-points): 13 s on 16 vCPUs (AMD EPYC).", "Together these used 20 vCPU-minutes."]}}